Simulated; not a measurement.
{"formula": "Sr3PbSe4", "space_group": "Pmmm", "property": "effective masses", "method": {"name": "r²SCAN+rVV10 without spin–orbit coupling or phonons, as the bare bands' conductivity masses, averaged over each edge's carriers at 300 K", "program": "The DFT code and BoltzTraP2 26.3.1", "known_error": "Without spin–orbit coupling, masses in compounds of Tl, Pb, Bi, Po or At can be far off, and in our tests on two lead chalcogenides were about four times the measured ones or more."}, "notes": ["A carrier's mass is the harmonic mean over directions.", "The distance to the next band is the least at one k-point, among the states within 0.1 eV of the edge.", "Spin–orbit coupling on its heavy atoms can change the masses markedly.", "Coordinates of k are in the reciprocal axes of the conventional cell.", "The remaining notes are on the crystal's structure and ground state.", "The gap in r²SCAN+rVV10 is typically 20 to 30% too narrow, by our tests.", "With spin–orbit coupling a gap in r²SCAN+rVV10 is usually too narrow, so it needn't be nearer the real one than the gap without."], "structure": {"cell": {"a": 4.399, "b": 6.213, "c": 8.809}, "sites": [["Sr", "1a", 0, 0, 0], ["Sr", "2t", 0.5, 0.5, 0.2516], ["Pb", "1c", 0, 0, 0.5], ["Se", "1e", 0, 0.5, 0], ["Se", "1g", 0, 0.5, 0.5], ["Se", "2s", 0.5, 0, 0.2503]], "relaxed_in": "r²SCAN+rVV10", "starting_structure": "a guess, made by putting other elements into another crystal's structure, and relaxing or resizing it with learned potentials"}, "values": {"electron_mass_mₑ": 0.23, "electron_masses_by_direction_mₑ": {"along b": 0.079, "along a": 2.3, "along c": 14}, "electron_density_of_states_mass_mₑ": 1.1, "effective_density_of_conduction_states_at_300_K_per_cm3": 2.7e+19, "conduction_bottom_at": "zone-boundary point k = (0.5, 0.5, 0)", "distance_to_the_next_conduction_band_eV": 0.63, "hole_mass_mₑ": 0.49, "hole_masses_by_direction_mₑ": {"along b": 0.21, "along c": 1.1, "along a": 1.9}, "hole_density_of_states_mass_mₑ": 0.68, "effective_density_of_valence_states_at_300_K_per_cm3": 1.4e+19, "valence_top_at": "zone-boundary point k = (0, 0.5, 0.5)", "distance_to_the_next_valence_band_eV": 0.69}, "ground_state": {"method": "r²SCAN+rVV10", "program": "dft", "energy_above_hull_meV_per_atom": 6, "magnetic_order": "none"}, "run_times": {"this_property": ["r²SCAN+rVV10 single point with band energies (8 atoms, 36 k-points, bands at 48 k-points): 18 s on 4 vCPUs (Intel Xeon).", "r²SCAN+rVV10 single point with band energies, 5 runs (8 atoms, 36 k-points): from 7 s (bands at 320 k-points) to 17 s (bands at 252 k-points) on 16 vCPUs, summing to 55 s.", "BoltzTraP2, band interpolation and Boltzmann transport (8 atoms, 3 bands, 772 irreducible k-points): 15 s on 4 vCPUs (AMD EPYC).", "Together these used 17 vCPU-minutes."]}}